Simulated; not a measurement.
{"material": "amorphous Tm₀.₈Si₀.₂O₁.₃₇N₀.₁₅ on 4H-SiC", "family": "amorphous insulators on GaN and silicon carbide", "design": {"channel": "4H-SiC", "host": "Tm", "guest": "Si", "share": 0.2, "nitrogen": 0.1}, "what": "one periodic stack of amorphous Tm₀.₈Si₀.₂O₁.₃₇N₀.₁₅ and 4H-SiC(0001), with two interfaces", "formula": "Tm31C120H24N7O64Si128", "method": "Quenched from the melt with the learned potential PET-MAD, and partly relaxed in r²SCAN (our DFT code) with the channel's inner planes held. The barriers use this stack's line-up, HSE06 edges for the channel, and dielectric-dependent PBE0 edges for the vibrating glass. The channel is two mirrored halves, whose backs are capped with hydrogen and face each other across a gap.", "check_against_measurements": {"summary": "Barriers for holes were compared with 18 photoemission values from three groups, mostly of simple oxides on GaN. A change of insulator within one group's values was 0.63 eV off, against 1.03 eV for predicting no change, but among the metal oxides alone it was hardly better than predicting no change. Barriers for electrons failed the same check (1.6 eV off, no better than no change), and oxynitrides, the interface's own dipole and the other properties are unchecked.", "properties": {"barrier for holes": {"bar": "missed, with an error in a change of 0.63 eV, where 0.5 was allowed and predicting no change gives 1.03", "least_change_taken_as_resolved": "0.65 eV"}}, "failed": {"barrier for electrons": "an error in a change of 1.63 eV, against a bar of 0.50 and 1.60 for predicting no change"}}, "known_limit": "Against 12 measured cases on GaN and SiC, ten of this method's conduction edges were within about 0.8 eV, as often high as low. MgO's was about 3 eV too low, and that of an oxide of Al and Ti 1.5 eV too high. So a change in the barrier for electrons between insulators was no better than predicting none. Where our DFT code holds a lanthanide's 4f shell in the core, it uses pslibrary's PAW files with an added f projector. That projector was set by agreement with VASP, so a repeat in VASP isn't wholly independent.", "caveats": ["The learned potential treated Tm as Lu. DFT has Tm with its 4f shell in the core, so the edges leave out any 4f levels.", "By our own rule, a cell is partly crystallised if its cations' strongest Bragg peak is over half a perfect crystal's. Glassy ones have 0.15 to 0.4 of it, and some lie between.", "The hybrid's gaps of these glasses can miss those of real films by about 2 eV either way. Silica's is 9.9 eV against a measured 8.9 (Afanas'ev and Stesmans, 2000), and MgO's barriers on GaN are 2.3 eV for holes and 0.1 for electrons, against a measured 1.2 and 2.8 (Supardan and colleagues, 2019)."], "quench_ps": 13.8, "partly_crystallised": false, "strongest_bragg_peak_of_the_cations": 0.187, "barriers_ev": {"electrons": 0.517, "holes": 1.469}, "r2scan_gap_at_one_k_point_ev": 2.845, "largest_force_left_ev_angstrom": 0.102, "structure_from_learned_potential": {"lattice_angstrom": [[9.228, 5.328, 0.0], [-9.228, 5.328, 0.0], [0.0, 0.0, 44.938]], "sites_fractional": [["Si", 0.9951, 0.4996, 0.6095], ["Si", 0.1619, 0.8326, 0.6117], ["Si", 0.9964, 0.9978, 0.6084], ["Si", 0.1629, 0.3366, 0.6097], ["Si", 0.3392, 0.6699, 0.6097], ["Si", 0.3292, 0.1682, 0.6133], ["Si", 0.4963, 0.4989, 0.611], ["Si", 0.6664, 0.8392, 0.6095], ["Si", 0.4917, 0.9976, 0.6101], ["Si", 0.663, 0.3335, 0.6092], ["Si", 0.8279, 0.6641, 0.6083], ["Si", 0.8294, 0.1669, 0.6104], ["C", 0.1657, 0.6662, 0.5976], ["C", 0.3268, 0.9996, 0.5968], ["C", 0.1636, 0.1685, 0.5967], ["C", 0.3317, 0.4999, 0.5958], ["C", 0.4994, 0.8366, 0.595], ["C", 0.4969, 0.3331, 0.5967], ["C", 0.6625, 0.6671, 0.5963], ["C", 0.8332, 0.004, 0.5955], ["C", 0.6621, 0.1654, 0.5966], ["C", 0.8305, 0.4989, 0.595], ["C", 0.9969, 0.8305, 0.595], ["C", 0.9955, 0.3343, 0.5962], ["Si", 0.1666, 0.6669, 0.5544], ["Si", 0.3317, 0.9999, 0.5545], ["Si", 0.1666, 0.1671, 0.5543], ["Si", 0.3334, 0.4998, 0.5539], ["Si", 0.4998, 0.834, 0.5536], ["Si", 0.499, 0.333, 0.5544], ["Si", 0.6656, 0.6665, 0.554], ["Si", 0.8333, 0.0009, 0.5536], ["Si", 0.6655, 0.1661, 0.5541], ["Si", 0.833, 0.4999, 0.5532], ["Si", 0.9999, 0.8328, 0.5535], ["Si", 0.9992, 0.3334, 0.5538], ["C", 0.1667, 0.5, 0.5399], ["C", 0.3333, 0.8333, 0.5399], ["C", 0.1667, 1.0, 0.5399], ["C", 0.3333, 0.3333, 0.5399], ["C", 0.5, 0.6667, 0.5399], ["C", 0.5, 0.1667, 0.5399], ["C", 0.6667, 0.5, 0.5399], ["C", 0.8333, 0.8333, 0.5399], ["C", 0.6667, 1.0, 0.5399], ["C", 0.8333, 0.3333, 0.5399], ["C", 0.0, 0.6667, 0.5399], ["C", 0.0, 0.1667, 0.5399], ["Si", 0.1667, 0.5, 0.4978], ["Si", 0.3333, 0.8333, 0.4978], ["Si", 0.1667, 1.0, 0.4978], ["Si", 0.3333, 0.3333, 0.4978], ["Si", 0.5, 0.6667, 0.4978], ["Si", 0.5, 0.1667, 0.4978], ["Si", 0.6667, 0.5, 0.4978], ["Si", 0.8333, 0.8333, 0.4978], ["Si", 0.6667, 1.0, 0.4978], ["Si", 0.8333, 0.3333, 0.4978], ["Si", 0.0, 0.6667, 0.4978], ["Si", 0.0, 0.1667, 0.4978], ["C", 0.1667, 0.6667, 0.4837], ["C", 0.3333, 0.0, 0.4837], ["C", 0.1667, 0.1667, 0.4837], ["C", 0.3333, 0.5, 0.4837], ["C", 0.5, 0.8333, 0.4837], ["C", 0.5, 0.3333, 0.4837], ["C", 0.6667, 0.6667, 0.4837], ["C", 0.8333, 0.0, 0.4837], ["C", 0.6667, 0.1667, 0.4837], ["C", 0.8333, 0.5, 0.4837], ["C", 0.0, 0.8333, 0.4837], ["C", 0.0, 0.3333, 0.4837], ["Si", 0.1667, 0.6667, 0.4417], ["Si", 0.3333, 0.0, 0.4417], ["Si", 0.1667, 0.1667, 0.4417], ["Si", 0.3333, 0.5, 0.4417], ["Si", 0.5, 0.8333, 0.4417], ["Si", 0.5, 0.3333, 0.4417], ["Si", 0.6667, 0.6667, 0.4417], ["Si", 0.8333, 0.0, 0.4417], ["Si", 0.6667, 0.1667, 0.4417], ["Si", 0.8333, 0.5, 0.4417], ["Si", 0.0, 0.8333, 0.4417], ["Si", 0.0, 0.3333, 0.4417], ["C", 1.0, 0.5, 0.4278], ["C", 0.1667, 0.8333, 0.4278], ["C", 0.0, 0.0, 0.4278], ["C", 0.1667, 0.3333, 0.4278], ["C", 0.3333, 0.6667, 0.4278], ["C", 0.3333, 0.1667, 0.4278], ["C", 0.5, 0.5, 0.4278], ["C", 0.6667, 0.8333, 0.4278], ["C", 0.5, 1.0, 0.4278], ["C", 0.6667, 0.3333, 0.4278], ["C", 0.8333, 0.6667, 0.4278], ["C", 0.8333, 0.1667, 0.4278], ["Si", 1.0, 0.5, 0.3857], ["Si", 0.1667, 0.8333, 0.3857], ["Si", 0.0, 0.0, 0.3857], ["Si", 0.1667, 0.3333, 0.3857], ["Si", 0.3333, 0.6667, 0.3857], ["Si", 0.3333, 0.1667, 0.3857], ["Si", 0.5, 0.5, 0.3857], ["Si", 0.6667, 0.8333, 0.3857], ["Si", 0.5, 1.0, 0.3857], ["Si", 0.6667, 0.3333, 0.3857], ["Si", 0.8333, 0.6667, 0.3857], ["Si", 0.8333, 0.1667, 0.3857], ["C", 0.1667, 0.6667, 0.3717], ["C", 0.3333, 0.0, 0.3717], ["C", 0.1667, 0.1667, 0.3717], ["C", 0.3333, 0.5, 0.3717], ["C", 0.5, 0.8333, 0.3717], ["C", 0.5, 0.3333, 0.3717], ["C", 0.6667, 0.6667, 0.3717], ["C", 0.8333, 0.0, 0.3717], ["C", 0.6667, 0.1667, 0.3717], ["C", 0.8333, 0.5, 0.3717], ["C", 0.0, 0.8333, 0.3717], ["C", 0.0, 0.3333, 0.3717], ["H", 0.1667, 0.6667, 0.3479], ["H", 0.3333, 0.0, 0.3479], ["H", 0.1667, 0.1667, 0.3479], ["H", 0.3333, 0.5, 0.3479], ["H", 0.5, 0.8333, 0.3479], ["H", 0.5, 0.3333, 0.3479], ["H", 0.6667, 0.6667, 0.3479], ["H", 0.8333, 0.0, 0.3479], ["H", 0.6667, 0.1667, 0.3479], ["H", 0.8333, 0.5, 0.3479], ["H", 0.0, 0.8333, 0.3479], ["H", 0.0, 0.3333, 0.3479], ["Si", 0.0011, 0.5047, 0.9994], ["Si", 0.1719, 0.8367, 0.9996], ["Si", 0.0019, 0.0032, 0.9993], ["Si", 0.1681, 0.3376, 0.0004], ["Si", 0.3357, 0.6697, 0.0008], ["Si", 0.3372, 0.1709, 0.9998], ["Si", 0.5037, 0.5018, 0.9988], ["Si", 0.6628, 0.835, 0.0008], ["Si", 0.5012, 0.0031, 1.0], ["Si", 0.6707, 0.3365, 0.0013], ["Si", 0.8332, 0.6707, 0.9994], ["Si", 0.8342, 0.1671, 0.0005], ["C", 0.1678, 0.6688, 0.0137], ["C", 0.3354, 0.0034, 0.0141], ["C", 0.1676, 0.1693, 0.0133], ["C", 0.3367, 0.5021, 0.0136], ["C", 0.499, 0.8368, 0.0148], ["C", 0.5027, 0.3365, 0.0138], ["C", 0.6664, 0.6685, 0.0139], ["C", 0.8351, 0.0007, 0.0138], ["C", 0.6683, 0.168, 0.0143], ["C", 0.8361, 0.5052, 0.014], ["C", 0.003, 0.8367, 0.0128], ["C", 0.0005, 0.3367, 0.0136], ["Si", 0.1666, 0.667, 0.0559], ["Si", 0.3337, 0.0005, 0.056], ["Si", 0.1666, 0.1668, 0.0558], ["Si", 0.3343, 0.5003, 0.0559], ["Si", 0.4996, 0.834, 0.0564], ["Si", 0.5003, 0.334, 0.056], ["Si", 0.6663, 0.6665, 0.0559], ["Si", 0.8339, 0.0, 0.056], ["Si", 0.6667, 0.1665, 0.0562], ["Si", 0.8341, 0.5012, 0.056], ["Si", 0.0005, 0.8341, 0.0556], ["Si", 0.0, 0.3341, 0.0559], ["C", 0.1667, 0.5, 0.0699], ["C", 0.3333, 0.8333, 0.0699], ["C", 0.1667, 1.0, 0.0699], ["C", 0.3333, 0.3333, 0.0699], ["C", 0.5, 0.6667, 0.0699], ["C", 0.5, 0.1667, 0.0699], ["C", 0.6667, 0.5, 0.0699], ["C", 0.8333, 0.8333, 0.0699], ["C", 0.6667, 1.0, 0.0699], ["C", 0.8333, 0.3333, 0.0699], ["C", 0.0, 0.6667, 0.0699], ["C", 0.0, 0.1667, 0.0699], ["Si", 0.1667, 0.5, 0.1121], ["Si", 0.3333, 0.8333, 0.1121], ["Si", 0.1667, 1.0, 0.1121], ["Si", 0.3333, 0.3333, 0.1121], ["Si", 0.5, 0.6667, 0.1121], ["Si", 0.5, 0.1667, 0.1121], ["Si", 0.6667, 0.5, 0.1121], ["Si", 0.8333, 0.8333, 0.1121], ["Si", 0.6667, 1.0, 0.1121], ["Si", 0.8333, 0.3333, 0.1121], ["Si", 0.0, 0.6667, 0.1121], ["Si", 0.0, 0.1667, 0.1121], ["C", 0.1667, 0.6667, 0.1261], ["C", 0.3333, 0.0, 0.1261], ["C", 0.1667, 0.1667, 0.1261], ["C", 0.3333, 0.5, 0.1261], ["C", 0.5, 0.8333, 0.1261], ["C", 0.5, 0.3333, 0.1261], ["C", 0.6667, 0.6667, 0.1261], ["C", 0.8333, 0.0, 0.1261], ["C", 0.6667, 0.1667, 0.1261], ["C", 0.8333, 0.5, 0.1261], ["C", 0.0, 0.8333, 0.1261], ["C", 0.0, 0.3333, 0.1261], ["Si", 0.1667, 0.6667, 0.1681], ["Si", 0.3333, 0.0, 0.1681], ["Si", 0.1667, 0.1667, 0.1681], ["Si", 0.3333, 0.5, 0.1681], ["Si", 0.5, 0.8333, 0.1681], ["Si", 0.5, 0.3333, 0.1681], ["Si", 0.6667, 0.6667, 0.1681], ["Si", 0.8333, 0.0, 0.1681], ["Si", 0.6667, 0.1667, 0.1681], ["Si", 0.8333, 0.5, 0.1681], ["Si", 0.0, 0.8333, 0.1681], ["Si", 0.0, 0.3333, 0.1681], ["C", 1.0, 0.5, 0.182], ["C", 0.1667, 0.8333, 0.182], ["C", 0.0, 0.0, 0.182], ["C", 0.1667, 0.3333, 0.182], ["C", 0.3333, 0.6667, 0.182], ["C", 0.3333, 0.1667, 0.182], ["C", 0.5, 0.5, 0.182], ["C", 0.6667, 0.8333, 0.182], ["C", 0.5, 1.0, 0.182], ["C", 0.6667, 0.3333, 0.182], ["C", 0.8333, 0.6667, 0.182], ["C", 0.8333, 0.1667, 0.182], ["Si", 1.0, 0.5, 0.2241], ["Si", 0.1667, 0.8333, 0.2241], ["Si", 0.0, 0.0, 0.2241], ["Si", 0.1667, 0.3333, 0.2241], ["Si", 0.3333, 0.6667, 0.2241], ["Si", 0.3333, 0.1667, 0.2241], ["Si", 0.5, 0.5, 0.2241], ["Si", 0.6667, 0.8333, 0.2241], ["Si", 0.5, 1.0, 0.2241], ["Si", 0.6667, 0.3333, 0.2241], ["Si", 0.8333, 0.6667, 0.2241], ["Si", 0.8333, 0.1667, 0.2241], ["C", 0.1667, 0.6667, 0.2381], ["C", 0.3333, 0.0, 0.2381], ["C", 0.1667, 0.1667, 0.2381], ["C", 0.3333, 0.5, 0.2381], ["C", 0.5, 0.8333, 0.2381], ["C", 0.5, 0.3333, 0.2381], ["C", 0.6667, 0.6667, 0.2381], ["C", 0.8333, 0.0, 0.2381], ["C", 0.6667, 0.1667, 0.2381], ["C", 0.8333, 0.5, 0.2381], ["C", 0.0, 0.8333, 0.2381], ["C", 0.0, 0.3333, 0.2381], ["H", 0.1667, 0.6667, 0.262], ["H", 0.3333, 0.0, 0.262], ["H", 0.1667, 0.1667, 0.262], ["H", 0.3333, 0.5, 0.262], ["H", 0.5, 0.8333, 0.262], ["H", 0.5, 0.3333, 0.262], ["H", 0.6667, 0.6667, 0.262], ["H", 0.8333, 0.0, 0.262], ["H", 0.6667, 0.1667, 0.262], ["H", 0.8333, 0.5, 0.262], ["H", 0.0, 0.8333, 0.262], ["H", 0.0, 0.3333, 0.262], ["O", 0.9438, 0.8452, 0.6934], ["N", 0.6271, 0.7807, 0.8539], ["Si", 0.4763, 0.6842, 0.8745], ["Tm", 0.5831, 0.3614, 0.7197], ["O", 0.7266, 0.4544, 0.7569], ["Tm", 0.6395, 0.8166, 0.8012], ["O", 0.168, 0.3447, 0.9638], ["Tm", 0.8282, 0.1972, 0.8134], ["O", 0.4661, 0.5034, 0.7957], ["O", 0.415, 0.5074, 0.8724], ["O", 0.9677, 0.376, 0.786], ["Tm", 0.806, 0.7085, 0.743], ["O", 0.2914, 0.8193, 0.7059], ["O", 0.8276, 0.1739, 0.6472], ["O", 0.2689, 0.5898, 0.7648], ["O", 0.0007, 0.5137, 0.9629], ["O", 0.9823, 0.9638, 0.6443], ["N", 0.145, 0.6607, 0.8272], ["O", 0.504, 0.0072, 0.9631], ["Tm", 0.915, 0.4334, 0.742], ["O", 0.8879, 0.067, 0.837], ["O", 0.4794, 0.7132, 0.9103], ["O", 0.2983, 0.2082, 0.8645], ["O", 0.6209, 0.5838, 0.7129], ["O", 0.7097, 0.6624, 0.9058], ["Si", 0.9808, 0.8212, 0.6586], ["O", 0.434, 0.8108, 0.8071], ["Tm", 0.2334, 0.759, 0.7493], ["Tm", 0.7818, 0.7002, 0.8627], ["Tm", 0.1751, 0.4821, 0.8053], ["O", 0.0044, 0.0052, 0.9608], ["O", 0.173, 0.6036, 0.9142], ["N", 0.8361, 0.6566, 0.6477], ["Si", 0.8225, 0.4987, 0.6615], ["O", 0.0692, 0.4894, 0.7083], ["O", 0.3225, 0.9659, 0.7684], ["O", 0.2104, 0.2421, 0.7949], ["Tm", 0.2047, 0.6504, 0.6771], ["Tm", 0.4325, 0.5652, 0.7416], ["O", 0.3362, 0.1706, 0.9635], ["O", 0.6203, 0.8947, 0.7029], ["O", 0.0072, 0.6823, 0.758], ["Tm", 0.4671, 0.1216, 0.8747], ["O", 0.0668, 0.1639, 0.6943], ["Tm", 0.0019, 0.2075, 0.9316], ["Si", 0.27, 0.344, 0.8714], ["O", 0.7818, 0.7093, 0.7928], ["N", 0.6867, 0.0396, 0.7837], ["Tm", 0.9944, 0.7326, 0.808], ["Tm", 0.7923, 0.8345, 0.9362], ["Tm", 0.1983, 0.0673, 0.7622], ["Tm", 0.3416, 0.511, 0.9357], ["Tm", 0.4923, 0.0507, 0.7996], ["Tm", 0.1925, 0.0097, 0.9377], ["Tm", 0.663, 0.4782, 0.8007], ["Tm", 0.5582, 0.6938, 0.6766], ["Tm", 0.3279, 0.0149, 0.6791], ["O", 0.8612, 0.0177, 0.9063], ["Tm", 0.1133, 0.7285, 0.8782], ["N", 0.1392, 0.8224, 0.6509], ["Si", 0.0349, 0.0113, 0.708], ["O", 0.1549, 0.352, 0.6463], ["O", 0.6497, 0.8364, 0.9651], ["O", 0.5886, 0.2884, 0.9067], ["O", 0.078, 0.9523, 0.7995], ["O", 0.8338, 0.1619, 0.9642], ["O", 0.1874, 0.8458, 0.9628], ["O", 0.4688, 0.2566, 0.7993], ["O", 0.506, 0.4979, 0.9615], ["O", 0.8242, 0.6756, 0.9631], ["O", 0.3603, 0.6793, 0.6455], ["Si", 0.379, 0.3341, 0.7839], ["O", 0.4877, 0.4991, 0.6476], ["O", 0.9307, 0.594, 0.9093], ["O", 0.9161, 0.3404, 0.9171], ["O", 0.1918, 0.0299, 0.7149], ["O", 0.6712, 0.8551, 0.6449], ["O", 0.6806, 0.3402, 0.9652], ["O", 0.8088, 0.4777, 0.6969], ["O", 0.8028, 0.5491, 0.8361], ["O", 0.8219, 0.208, 0.716], ["O", 0.6867, 0.3566, 0.646], ["Tm", 0.3029, 0.3366, 0.675], ["O", 0.5629, 0.0138, 0.9013], ["Tm", 0.0993, 0.0881, 0.8344], ["Tm", 0.7477, 0.0011, 0.74], ["N", 0.3838, 0.3264, 0.7463], ["O", 0.6473, 0.1433, 0.8428], ["O", 0.9462, 0.9751, 0.7398], ["O", 0.2669, 0.926, 0.9026], ["O", 0.5279, 0.1569, 0.7017], ["Tm", 0.7201, 0.0037, 0.8713], ["Si", 0.3186, 0.7875, 0.8327], ["Si", 0.0059, 0.5128, 0.9266], ["O", 0.3445, 0.9505, 0.8393], ["O", 0.3556, 0.7327, 0.8645], ["O", 0.9734, 0.4938, 0.6483], ["O", 0.1617, 0.3413, 0.8458], ["N", 0.3259, 0.1787, 0.6505], ["Tm", 0.9828, 0.2999, 0.6813], ["O", 0.6343, 0.7677, 0.7551], ["Tm", 0.6742, 0.181, 0.935], ["O", 0.3498, 0.5482, 0.6978], ["Tm", 0.6841, 0.4886, 0.9317], ["Tm", 0.6458, 0.0713, 0.6787], ["Tm", 0.3835, 0.836, 0.9303], ["O", 0.2068, 0.32, 0.9057], ["O", 0.3381, 0.6702, 0.9645], ["O", 0.4802, 0.9956, 0.6464], ["O", 0.0073, 0.8372, 0.8571]]}, "structure_after_r2scan": {"lattice_angstrom": [[9.228, 5.328, 0.0], [-9.228, 5.328, 0.0], [0.0, 0.0, 44.938]], "sites_fractional": [["Si", 0.9972, 0.4987, 0.6077], ["Si", 0.1645, 0.8327, 0.6109], ["Si", 0.9958, 0.9963, 0.6086], ["Si", 0.1627, 0.3341, 0.6098], ["Si", 0.3364, 0.6653, 0.6096], ["Si", 0.3318, 0.1683, 0.613], ["Si", 0.4975, 0.4982, 0.6103], ["Si", 0.6633, 0.8345, 0.6103], ["Si", 0.4934, 0.9958, 0.6091], ["Si", 0.6637, 0.3334, 0.6088], ["Si", 0.8291, 0.664, 0.6088], ["Si", 0.8294, 0.165, 0.6103], ["C", 0.1662, 0.6659, 0.5967], ["C", 0.329, 0.9996, 0.5965], ["C", 0.1632, 0.166, 0.5969], ["C", 0.3315, 0.4973, 0.5956], ["C", 0.4986, 0.8328, 0.5951], ["C", 0.4981, 0.3327, 0.5961], ["C", 0.6643, 0.6668, 0.5965], ["C", 0.831, 0.0003, 0.5961], ["C", 0.6632, 0.1653, 0.5964], ["C", 0.8315, 0.4996, 0.5948], ["C", 0.9973, 0.83, 0.5952], ["C", 0.9957, 0.3318, 0.5959], ["Si", 0.167, 0.667, 0.5541], ["Si", 0.3321, 1.0, 0.5544], ["Si", 0.1665, 0.1667, 0.5545], ["Si", 0.3332, 0.4992, 0.5539], ["Si", 0.4998, 0.8331, 0.5537], ["Si", 0.4991, 0.3327, 0.5542], ["Si", 0.6661, 0.6667, 0.5541], ["Si", 0.8327, 0.0002, 0.5539], ["Si", 0.6658, 0.1662, 0.554], ["Si", 0.833, 0.5002, 0.5531], ["Si", 0.9998, 0.8325, 0.5535], ["Si", 0.9992, 0.3326, 0.5537], ["C", 0.1667, 0.5, 0.5399], ["C", 0.3333, 0.8333, 0.5399], ["C", 0.1667, 1.0, 0.5399], ["C", 0.3333, 0.3333, 0.5399], ["C", 0.5, 0.6667, 0.5399], ["C", 0.5, 0.1667, 0.5399], ["C", 0.6667, 0.5, 0.5399], ["C", 0.8333, 0.8333, 0.5399], ["C", 0.6667, 1.0, 0.5399], ["C", 0.8333, 0.3333, 0.5399], ["C", 0.0, 0.6667, 0.5399], ["C", 0.0, 0.1667, 0.5399], ["Si", 0.1667, 0.5, 0.4978], ["Si", 0.3333, 0.8333, 0.4978], ["Si", 0.1667, 1.0, 0.4978], ["Si", 0.3333, 0.3333, 0.4978], ["Si", 0.5, 0.6667, 0.4978], ["Si", 0.5, 0.1667, 0.4978], ["Si", 0.6667, 0.5, 0.4978], ["Si", 0.8333, 0.8333, 0.4978], ["Si", 0.6667, 1.0, 0.4978], ["Si", 0.8333, 0.3333, 0.4978], ["Si", 0.0, 0.6667, 0.4978], ["Si", 0.0, 0.1667, 0.4978], ["C", 0.1667, 0.6667, 0.4837], ["C", 0.3333, 0.0, 0.4837], ["C", 0.1667, 0.1667, 0.4837], ["C", 0.3333, 0.5, 0.4837], ["C", 0.5, 0.8333, 0.4837], ["C", 0.5, 0.3333, 0.4837], ["C", 0.6667, 0.6667, 0.4837], ["C", 0.8333, 0.0, 0.4837], ["C", 0.6667, 0.1667, 0.4837], ["C", 0.8333, 0.5, 0.4837], ["C", 0.0, 0.8333, 0.4837], ["C", 0.0, 0.3333, 0.4837], ["Si", 0.1667, 0.6667, 0.4417], ["Si", 0.3333, 0.0, 0.4417], ["Si", 0.1667, 0.1667, 0.4417], ["Si", 0.3333, 0.5, 0.4417], ["Si", 0.5, 0.8333, 0.4417], ["Si", 0.5, 0.3333, 0.4417], ["Si", 0.6667, 0.6667, 0.4417], ["Si", 0.8333, 0.0, 0.4417], ["Si", 0.6667, 0.1667, 0.4417], ["Si", 0.8333, 0.5, 0.4417], ["Si", 0.0, 0.8333, 0.4417], ["Si", 0.0, 0.3333, 0.4417], ["C", 1.0, 0.5, 0.4278], ["C", 0.1667, 0.8333, 0.4278], ["C", 0.0, 0.0, 0.4278], ["C", 0.1667, 0.3333, 0.4278], ["C", 0.3333, 0.6667, 0.4278], ["C", 0.3333, 0.1667, 0.4278], ["C", 0.5, 0.5, 0.4278], ["C", 0.6667, 0.8333, 0.4278], ["C", 0.5, 1.0, 0.4278], ["C", 0.6667, 0.3333, 0.4278], ["C", 0.8333, 0.6667, 0.4278], ["C", 0.8333, 0.1667, 0.4278], ["Si", 1.0, 0.5, 0.3857], ["Si", 0.1667, 0.8333, 0.3857], ["Si", 0.0, 0.0, 0.3857], ["Si", 0.1667, 0.3333, 0.3857], ["Si", 0.3333, 0.6667, 0.3857], ["Si", 0.3333, 0.1667, 0.3857], ["Si", 0.5, 0.5, 0.3857], ["Si", 0.6667, 0.8333, 0.3857], ["Si", 0.5, 1.0, 0.3857], ["Si", 0.6667, 0.3333, 0.3857], ["Si", 0.8333, 0.6667, 0.3857], ["Si", 0.8333, 0.1667, 0.3857], ["C", 0.1667, 0.6667, 0.3717], ["C", 0.3333, 0.0, 0.3717], ["C", 0.1667, 0.1667, 0.3717], ["C", 0.3333, 0.5, 0.3717], ["C", 0.5, 0.8333, 0.3717], ["C", 0.5, 0.3333, 0.3717], ["C", 0.6667, 0.6667, 0.3717], ["C", 0.8333, 0.0, 0.3717], ["C", 0.6667, 0.1667, 0.3717], ["C", 0.8333, 0.5, 0.3717], ["C", 0.0, 0.8333, 0.3717], ["C", 0.0, 0.3333, 0.3717], ["H", 0.1667, 0.6667, 0.3479], ["H", 0.3333, 0.0, 0.3479], ["H", 0.1667, 0.1667, 0.3479], ["H", 0.3333, 0.5, 0.3479], ["H", 0.5, 0.8333, 0.3479], ["H", 0.5, 0.3333, 0.3479], ["H", 0.6667, 0.6667, 0.3479], ["H", 0.8333, 0.0, 0.3479], ["H", 0.6667, 0.1667, 0.3479], ["H", 0.8333, 0.5, 0.3479], ["H", 0.0, 0.8333, 0.3479], ["H", 0.0, 0.3333, 0.3479], ["Si", 0.0026, 0.504, 0.9982], ["Si", 0.1711, 0.8349, 0.9992], ["Si", 0.0029, 0.9991, 0.9989], ["Si", 0.1675, 0.3353, 0.0006], ["Si", 0.3362, 0.6671, 0.0007], ["Si", 0.3378, 0.1691, 0.9995], ["Si", 0.5002, 0.4999, 0.0003], ["Si", 0.6635, 0.8354, 0.0005], ["Si", 0.503, 0.0034, 0.0003], ["Si", 0.6726, 0.3341, 0.0021], ["Si", 0.8308, 0.665, 0.9998], ["Si", 0.8366, 0.1653, 0.0012], ["C", 0.1684, 0.6673, 0.0132], ["C", 0.3357, 0.0022, 0.0138], ["C", 0.1682, 0.1672, 0.0131], ["C", 0.3345, 0.4998, 0.0144], ["C", 0.4992, 0.8356, 0.0146], ["C", 0.5035, 0.3348, 0.0139], ["C", 0.6655, 0.6678, 0.0139], ["C", 0.8364, 0.9986, 0.0139], ["C", 0.67, 0.1664, 0.0147], ["C", 0.8376, 0.5028, 0.014], ["C", 0.0014, 0.8326, 0.0127], ["C", 0.0012, 0.3365, 0.0135], ["Si", 0.1666, 0.6666, 0.0556], ["Si", 0.3337, 0.0002, 0.0558], ["Si", 0.1666, 0.1662, 0.0556], ["Si", 0.3336, 0.4999, 0.0562], ["Si", 0.4996, 0.8337, 0.0562], ["Si", 0.5003, 0.3334, 0.056], ["Si", 0.6662, 0.6667, 0.0559], ["Si", 0.8342, 0.9994, 0.0559], ["Si", 0.667, 0.1661, 0.0564], ["Si", 0.8347, 0.5008, 0.056], ["Si", 0.0001, 0.8333, 0.0554], ["Si", 0.0001, 0.3345, 0.0558], ["C", 0.1667, 0.5, 0.0699], ["C", 0.3333, 0.8333, 0.0699], ["C", 0.1667, 1.0, 0.0699], ["C", 0.3333, 0.3333, 0.0699], ["C", 0.5, 0.6667, 0.0699], ["C", 0.5, 0.1667, 0.0699], ["C", 0.6667, 0.5, 0.0699], ["C", 0.8333, 0.8333, 0.0699], ["C", 0.6667, 1.0, 0.0699], ["C", 0.8333, 0.3333, 0.0699], ["C", 0.0, 0.6667, 0.0699], ["C", 0.0, 0.1667, 0.0699], ["Si", 0.1667, 0.5, 0.1121], ["Si", 0.3333, 0.8333, 0.1121], ["Si", 0.1667, 1.0, 0.1121], ["Si", 0.3333, 0.3333, 0.1121], ["Si", 0.5, 0.6667, 0.1121], ["Si", 0.5, 0.1667, 0.1121], ["Si", 0.6667, 0.5, 0.1121], ["Si", 0.8333, 0.8333, 0.1121], ["Si", 0.6667, 1.0, 0.1121], ["Si", 0.8333, 0.3333, 0.1121], ["Si", 0.0, 0.6667, 0.1121], ["Si", 0.0, 0.1667, 0.1121], ["C", 0.1667, 0.6667, 0.1261], ["C", 0.3333, 0.0, 0.1261], ["C", 0.1667, 0.1667, 0.1261], ["C", 0.3333, 0.5, 0.1261], ["C", 0.5, 0.8333, 0.1261], ["C", 0.5, 0.3333, 0.1261], ["C", 0.6667, 0.6667, 0.1261], ["C", 0.8333, 0.0, 0.1261], ["C", 0.6667, 0.1667, 0.1261], ["C", 0.8333, 0.5, 0.1261], ["C", 0.0, 0.8333, 0.1261], ["C", 0.0, 0.3333, 0.1261], ["Si", 0.1667, 0.6667, 0.1681], ["Si", 0.3333, 0.0, 0.1681], ["Si", 0.1667, 0.1667, 0.1681], ["Si", 0.3333, 0.5, 0.1681], ["Si", 0.5, 0.8333, 0.1681], ["Si", 0.5, 0.3333, 0.1681], ["Si", 0.6667, 0.6667, 0.1681], ["Si", 0.8333, 0.0, 0.1681], ["Si", 0.6667, 0.1667, 0.1681], ["Si", 0.8333, 0.5, 0.1681], ["Si", 0.0, 0.8333, 0.1681], ["Si", 0.0, 0.3333, 0.1681], ["C", 1.0, 0.5, 0.182], ["C", 0.1667, 0.8333, 0.182], ["C", 0.0, 0.0, 0.182], ["C", 0.1667, 0.3333, 0.182], ["C", 0.3333, 0.6667, 0.182], ["C", 0.3333, 0.1667, 0.182], ["C", 0.5, 0.5, 0.182], ["C", 0.6667, 0.8333, 0.182], ["C", 0.5, 1.0, 0.182], ["C", 0.6667, 0.3333, 0.182], ["C", 0.8333, 0.6667, 0.182], ["C", 0.8333, 0.1667, 0.182], ["Si", 1.0, 0.5, 0.2241], ["Si", 0.1667, 0.8333, 0.2241], ["Si", 0.0, 0.0, 0.2241], ["Si", 0.1667, 0.3333, 0.2241], ["Si", 0.3333, 0.6667, 0.2241], ["Si", 0.3333, 0.1667, 0.2241], ["Si", 0.5, 0.5, 0.2241], ["Si", 0.6667, 0.8333, 0.2241], ["Si", 0.5, 1.0, 0.2241], ["Si", 0.6667, 0.3333, 0.2241], ["Si", 0.8333, 0.6667, 0.2241], ["Si", 0.8333, 0.1667, 0.2241], ["C", 0.1667, 0.6667, 0.2381], ["C", 0.3333, 0.0, 0.2381], ["C", 0.1667, 0.1667, 0.2381], ["C", 0.3333, 0.5, 0.2381], ["C", 0.5, 0.8333, 0.2381], ["C", 0.5, 0.3333, 0.2381], ["C", 0.6667, 0.6667, 0.2381], ["C", 0.8333, 0.0, 0.2381], ["C", 0.6667, 0.1667, 0.2381], ["C", 0.8333, 0.5, 0.2381], ["C", 0.0, 0.8333, 0.2381], ["C", 0.0, 0.3333, 0.2381], ["H", 0.1667, 0.6667, 0.262], ["H", 0.3333, 0.0, 0.262], ["H", 0.1667, 0.1667, 0.262], ["H", 0.3333, 0.5, 0.262], ["H", 0.5, 0.8333, 0.262], ["H", 0.5, 0.3333, 0.262], ["H", 0.6667, 0.6667, 0.262], ["H", 0.8333, 0.0, 0.262], ["H", 0.6667, 0.1667, 0.262], ["H", 0.8333, 0.5, 0.262], ["H", 0.0, 0.8333, 0.262], ["H", 0.0, 0.3333, 0.262], ["O", 0.9754, 0.8552, 0.6948], ["N", 0.6731, 0.7353, 0.8565], ["Si", 0.5243, 0.6541, 0.878], ["Tm", 0.6434, 0.3373, 0.7236], ["O", 0.7832, 0.4099, 0.7619], ["Tm", 0.7195, 0.8215, 0.8058], ["O", 0.1667, 0.3406, 0.964], ["Tm", 0.8865, 0.1912, 0.8181], ["O", 0.4942, 0.4774, 0.8022], ["O", 0.4226, 0.4728, 0.8811], ["O", 0.0362, 0.3561, 0.7888], ["Tm", 0.8674, 0.7211, 0.7459], ["O", 0.3161, 0.8221, 0.7035], ["O", 0.8266, 0.1659, 0.6473], ["O", 0.3214, 0.5742, 0.765], ["O", 0.006, 0.5154, 0.9611], ["O", 0.9793, 0.9605, 0.6447], ["N", 0.2065, 0.6396, 0.8281], ["O", 0.5149, 0.0133, 0.9635], ["Tm", 0.9808, 0.4189, 0.7477], ["O", 0.9053, 0.0134, 0.8351], ["O", 0.5304, 0.7031, 0.9133], ["O", 0.3163, 0.1742, 0.8684], ["O", 0.6892, 0.5723, 0.7193], ["O", 0.7297, 0.6277, 0.9077], ["Si", 0.9915, 0.8261, 0.6589], ["O", 0.5051, 0.8046, 0.8108], ["Tm", 0.2896, 0.7439, 0.7468], ["Tm", 0.8418, 0.6552, 0.8686], ["Tm", 0.2443, 0.4655, 0.8066], ["O", 0.0071, 0.9971, 0.9607], ["O", 0.1952, 0.5813, 0.9141], ["N", 0.8395, 0.6579, 0.6498], ["Si", 0.831, 0.4945, 0.6605], ["O", 0.1157, 0.4911, 0.7077], ["O", 0.3782, 0.9493, 0.7685], ["O", 0.2533, 0.2111, 0.7985], ["Tm", 0.1944, 0.6578, 0.674], ["Tm", 0.4969, 0.5474, 0.7471], ["O", 0.3416, 0.1704, 0.963], ["O", 0.6636, 0.8714, 0.7056], ["O", 0.0644, 0.6668, 0.7589], ["Tm", 0.4974, 0.1049, 0.8748], ["O", 0.0738, 0.163, 0.6952], ["Tm", 0.0047, 0.1833, 0.9334], ["Si", 0.2813, 0.3053, 0.8753], ["O", 0.8346, 0.687, 0.7938], ["N", 0.7438, 0.0429, 0.7867], ["Tm", 0.0498, 0.7081, 0.8081], ["Tm", 0.7842, 0.8073, 0.9361], ["Tm", 0.2561, 0.0556, 0.7621], ["Tm", 0.3299, 0.4949, 0.9343], ["Tm", 0.5451, 0.0351, 0.8019], ["Tm", 0.2116, 0.0077, 0.9351], ["Tm", 0.7126, 0.4582, 0.8019], ["Tm", 0.6213, 0.674, 0.6801], ["Tm", 0.3547, 0.0237, 0.6782], ["O", 0.8858, 0.9931, 0.9058], ["Tm", 0.1807, 0.7283, 0.8777], ["N", 0.1462, 0.8265, 0.6501], ["Si", 0.0671, 0.0228, 0.7097], ["O", 0.1545, 0.3463, 0.6465], ["O", 0.6523, 0.8416, 0.9645], ["O", 0.5961, 0.2758, 0.9069], ["O", 0.1219, 0.9265, 0.7979], ["O", 0.8417, 0.1588, 0.9649], ["O", 0.1841, 0.8454, 0.9629], ["O", 0.5155, 0.2375, 0.8094], ["O", 0.492, 0.4917, 0.9632], ["O", 0.8102, 0.6542, 0.9637], ["O", 0.3435, 0.6636, 0.6454], ["Si", 0.4257, 0.3078, 0.7914], ["O", 0.4972, 0.5014, 0.6467], ["O", 0.977, 0.6019, 0.903], ["O", 0.9311, 0.3334, 0.9169], ["O", 0.2304, 0.0547, 0.7143], ["O", 0.6604, 0.8407, 0.6464], ["O", 0.6862, 0.3337, 0.9659], ["O", 0.8434, 0.459, 0.6944], ["O", 0.8627, 0.5219, 0.8355], ["O", 0.8568, 0.2122, 0.7212], ["O", 0.6893, 0.3607, 0.6453], ["Tm", 0.3124, 0.3403, 0.6742], ["O", 0.6059, 0.0107, 0.9031], ["Tm", 0.1261, 0.0455, 0.835], ["Tm", 0.79, 0.0013, 0.742], ["N", 0.4532, 0.3068, 0.7543], ["O", 0.6895, 0.1209, 0.8454], ["O", 0.9897, 0.9776, 0.7426], ["O", 0.3148, 0.9218, 0.9045], ["O", 0.561, 0.1375, 0.6998], ["Tm", 0.739, 0.9661, 0.8718], ["Si", 0.3775, 0.7673, 0.8342], ["Si", 0.0229, 0.5072, 0.9249], ["O", 0.3849, 0.9227, 0.8417], ["O", 0.4175, 0.7223, 0.8672], ["O", 0.9796, 0.4947, 0.646], ["O", 0.1793, 0.3038, 0.8485], ["N", 0.3343, 0.1788, 0.6502], ["Tm", 0.9829, 0.3009, 0.6815], ["O", 0.6936, 0.7661, 0.7594], ["Tm", 0.6966, 0.1859, 0.9353], ["O", 0.4261, 0.5282, 0.703], ["Tm", 0.6359, 0.4534, 0.936], ["Tm", 0.6482, 0.0152, 0.6759], ["Tm", 0.4387, 0.84, 0.9324], ["O", 0.2106, 0.2745, 0.9088], ["O", 0.345, 0.6634, 0.9644], ["O", 0.4852, 0.9866, 0.6453], ["O", 0.0577, 0.8198, 0.856]]}, "definitions": "The barrier for holes is the channel's valence edge less the insulator's, and that for electrons is the insulator's conduction edge less the channel's. By our own rule, the glass's valence edge passes over one filled level for every 20 anions, which in oxides usually puts it 0.2 to 0.7 eV under the highest, and with nitrogen can put it further. Its conduction edge passes over up to as many empty levels that are spread over fewer than ten atoms.", "run_times": ["r²SCAN and HSE06 on the channel's crystal in our DFT code (8 atoms): 8 s on 16 vCPUs (Intel Xeon).", "melt, quench and vibrations of the glass with PET-MAD, 6 runs (101 atoms): 1,904 to 4,899 s each on 4 vCPUs (AMD EPYC).", "r²SCAN relaxation of the glass in our DFT code, 6 runs (101 atoms): 427 to 853 s each on 16 vCPUs (Intel Xeon).", "levels of the glass in our DFT code, once with HSE06 and twice with dielectric-dependent PBE0, 6 runs (101 atoms): 303 to 418 s each on 16 vCPUs (Intel Xeon).", "melt and quench of the insulator on the channel with PET-MAD, 10 runs (278 atoms): 1,400 to 1,876 s each on 16 vCPUs (AMD EPYC).", "r²SCAN relaxation of the stack in our DFT code, 10 runs (374 atoms): 237 to 571 s each on 16 vCPUs (Intel Xeon)."]}